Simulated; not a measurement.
{"formula": "Ba2Au6InGa", "space_group": "C2/m", "property": "Bader charges", "method": {"name": "r²SCAN, with Bader's analysis of the density", "program": "our DFT code", "known_error": "In our tests on over 100 crystals, our DFT code's and VASP's mean charges of an element differed by 0.01 e in the median, and by about 0.3 e at most, in perchlorates, where our DFT code's match a calculation with all the electrons."}, "notes": ["Sites are numbered by element in the order of the structure's list, and are given only where an element's atoms differ by 0.05 e or more.", "A Bader charge is not an oxidation state: in a salt it's usually smaller, and in an alloy it also counts how the atoms share the space.", "Our own script averages the atoms' charges, and gives any maximum of the density on a bond between two like atoms of a non-metal or metalloid to those atoms.", "Electrons between the atoms, as in an electride, count as an atom's unless the density has a maximum there.", "The values leave out spin–orbit coupling."], "structure": {"cell": {"a": 12.501, "b": 6.362, "c": 8.383, "beta": 128.75}, "sites": [["Ba", "4i", 0.2515, 0, 0.8068], ["Au", "4i", 0.2526, 0, 0.3742], ["Au", "8j", 0.0311, 0.254, 0.29], ["In", "2a", 0, 0, 0], ["Ga", "2d", 0, 0.5, 0.5]], "relaxed_in": "r²SCAN", "starting_structure": "a calculated one from the Alexandria database"}, "values": {"mean_charges_e": {"Ba": 1.42, "Au": -0.67, "In": 0.57, "Ga": 0.63}, "charges_of_unlike_sites_e": {"Au1": -0.6, "Au2": -0.71}, "mean_basin_volumes_Å3": {"Ba": 28.6, "Au": 27.9, "In": 20.8, "Ga": 14.5}}, "ground_state": {"method": "r²SCAN", "program": "our DFT code", "energy_above_hull_meV_per_atom": 67, "magnetic_order": "none"}, "run_times": {"this_property": ["Our DFT code, r²SCAN single point with Bader charges (10 atoms, 360 k-points): 17 s on 16 vCPUs (AMD EPYC)."]}}